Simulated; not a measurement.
{"material": "amorphous Al₅₇Zn₁₉Na₁₄Si₁₀ oxide", "nominal_atomic_percent": {"Al": 24.62, "Na": 6.05, "O": 56.8, "Si": 4.32, "Zn": 8.21}, "how_its_cells_were_made": "The learned potential PET-MAD-S 1.6 cooled 6 melts of about 98 atoms (starting temperature 3400 to 3800 K) at 74 to 83 K/ps, with its pressure corrected to DFT's, to 45% of their starting temperature, and then to 300 K in a few ps. VASP, in r²SCAN+rVV10 without spin, then relaxed each glass's atoms and volume at 0 K. Springs kept the hot anions from pairing. So fast a quench leaves more disorder than a real glass has, and the composition may really crystallise or unmix.", "cell": "Number 3 of 6. One cell's values scatter about the glass's.", "atoms_in_the_cell": {"Al": 24, "Na": 6, "O": 57, "Si": 5, "Zn": 8}, "structure": {"method": "A learned potential's quench, last relaxed in r²SCAN+rVV10 by our DFT code.", "cubic_cell_side_angstrom": 10.725, "positions_angstrom": {"Al": [[8.91, 3.36, 2.29], [0.57, 10.05, 2.02], [3.9, 4.5, 5.77], [7.13, 5.05, 0.72], [5.17, 9.73, 6.39], [3.18, 3.65, 8.72], [3.99, 1.02, 10.13], [10.08, 2.3, 4.86], [8.08, 0.17, 2.01], [2.0, 4.69, 3.39], [1.3, 10.46, 4.75], [5.48, 9.67, 3.3], [3.51, 3.61, 0.92], [0.16, 3.54, 7.66], [8.09, 8.25, 3.77], [5.86, 7.01, 5.09], [5.71, 7.55, 0.99], [2.14, 8.7, 7.21], [9.31, 9.79, 8.74], [8.3, 1.87, 7.43], [5.2, 4.93, 3.03], [7.67, 8.22, 6.91], [6.22, 2.25, 1.52], [9.1, 8.24, 1.12]], "Na": [[8.62, 5.51, 5.1], [10.68, 5.55, 1.02], [1.91, 1.13, 7.33], [0.25, 6.93, 8.76], [0.16, 1.88, 10.0], [2.76, 7.83, 1.87]], "O": [[1.2, 9.24, 3.47], [5.72, 5.81, 1.56], [3.58, 4.38, 2.53], [2.22, 4.92, 5.2], [8.43, 8.79, 5.41], [3.8, 9.25, 7.32], [4.87, 8.62, 2.07], [7.89, 1.84, 2.53], [7.42, 7.81, 0.79], [9.53, 10.04, 1.53], [1.86, 3.16, 0.82], [9.16, 3.57, 4.01], [6.44, 9.33, 7.5], [0.02, 10.34, 9.55], [9.36, 3.02, 8.43], [0.3, 2.61, 6.23], [4.02, 4.65, 7.5], [7.02, 6.9, 3.83], [1.31, 0.86, 1.99], [6.11, 3.44, 3.0], [5.02, 0.66, 3.53], [2.09, 7.09, 6.58], [6.83, 3.37, 0.29], [10.68, 6.38, 5.08], [4.49, 2.08, 0.82], [7.09, 1.39, 8.86], [8.59, 4.91, 1.59], [1.54, 3.13, 8.62], [4.94, 7.41, 10.11], [5.11, 0.74, 6.11], [1.12, 9.81, 6.35], [2.5, 0.2, 9.96], [10.51, 0.63, 4.37], [7.97, 9.83, 9.87], [4.03, 2.09, 8.71], [7.01, 3.22, 7.19], [1.8, 8.53, 8.93], [6.72, 6.8, 6.57], [3.78, 4.5, 10.16], [9.87, 7.33, 10.6], [9.44, 7.8, 2.78], [4.85, 5.59, 4.68], [5.27, 8.77, 4.89], [1.09, 3.18, 3.35], [7.28, 9.74, 3.09], [5.24, 10.52, 9.81], [1.32, 9.09, 0.76], [9.1, 0.25, 7.51], [6.84, 0.64, 0.79], [10.17, 2.6, 1.36], [2.74, 0.71, 4.89], [8.96, 8.14, 8.1], [0.4, 5.23, 7.33], [4.25, 2.91, 5.11], [1.47, 6.11, 2.6], [8.4, 1.68, 5.59], [7.07, 5.55, 9.69]], "Si": [[6.83, 0.2, 9.92], [1.44, 9.69, 9.99], [1.13, 5.93, 6.06], [0.95, 2.41, 1.93], [4.22, 1.31, 4.81]], "Zn": [[0.44, 7.41, 3.58], [5.07, 5.68, 9.23], [9.3, 10.49, 5.67], [7.52, 3.68, 9.09], [4.88, 8.8, 8.87], [5.52, 2.13, 7.53], [7.26, 2.63, 4.39], [8.17, 7.16, 9.65]]}}, "density": {"method": "The volume that VASP's r²SCAN+rVV10 gave after the learned potential's quench.", "known_error": "It was 4% from the measured density (root mean square) in 45 oxide glasses and dense films.", "g_per_cm3": 3.18}, "thermal_conductivity": {"method": "Calculated by the harmonic theory of Allen and Feldman, in r²SCAN+rVV10 without spin, by our plane-wave PAW DFT code. That relaxed the cell's atoms again at its volume, to 0.003 eV/Å, and found its force constants by perturbation theory, at 500 eV and Γ. They were interpolated to 4×4×4 wavevectors, with the long-ranged forces of the Born charges. A mode's diffusivity sums its couplings to the others by the heat flux, and we gave that sum's delta function a Gaussian's standard deviation of 1.3 meV, which is four spacings of the lower half of the modes. The modes have Bose–Einstein statistics, and the structure is frozen at every temperature. Anharmonicity, the long free paths of sound waves, any electrons' heat and a film's interfaces are left out.", "known_error": "It usually reads low, and it failed its check on films. For about 55 bulk oxide glasses at room temperature, it gave a median 0.8 of the measured value, and 0.65 to 1.1 for eight in ten. About a quarter of those were measured as diffusivities, which we multiplied by our own heat capacities. For 19 oxide and nitride films the median was 0.8 too, but that range was 0.5 to 1.6, and it predicted the changes between one laboratory's films no better than assuming none. In–Zn and In–Ga–Zn oxides read 0.45 to 0.75, and no oxide of Hf or Zr could be checked. Other temperatures are nearly unchecked, and the cold values can be much lower still, as Si₃N₄'s was at 100 K.", "at_300_k_w_per_m_k": 0.956, "along_x_y_and_z_at_300_k_w_per_m_k": [0.936, 0.932, 1.0], "by_temperature_w_per_m_k": {"100 K": 0.451, "150 K": 0.648, "200 K": 0.786, "250 K": 0.885, "300 K": 0.956, "400 K": 1.05, "500 K": 1.1, "600 K": 1.13}}, "dielectric_response": {"method": "Perturbation theory in r²SCAN+rVV10 by our DFT code, on a shifted 2×2×2 mesh, with the ions' part from the harmonic modes at Γ. One soft mode can dominate that part in a cell.", "known_error": "These weren't themselves checked against measurements. In 356 oxide cells both constants were a median 2% above those of a method in VASP, whose static constant erred by about 25% against measured oxides. That one was 1.6 to 1.8 times too high for five of nine films with much La or Zr, and only 0.4 to 0.6 of the four highest measured constants, those of Nb₂O₅, SrTa₂O₆, LaLuO₃ and a bismuth borate.", "electronic_dielectric_constant": 2.72, "static_dielectric_constant": 8.24, "mean_born_charges_e": {"Al": 2.62, "Na": 1.1, "O": -1.77, "Si": 3.09, "Zn": 1.98}}, "run_times": ["r²SCAN+rVV10 relaxation, perturbation theory with a field and Allen–Feldman sums in our DFT code (100 atoms): 468 s on 16 vCPUs (AMD EPYC)."]}